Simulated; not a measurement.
{"formula": "Ni4Zn8In", "space_group": "I4/mmm", "property": "optical response and colour of a metal", "method": {"name": "r²SCAN", "program": "dft", "known_error": "In our tests on 21 metals, its reflectance near 633 nm missed the measured one by 4 percentage points in the median, but by 19 to 28 in copper, TiN and AuAl₂, and in an earlier test by 38 in VN."}, "notes": ["The spectrum is that of independent particles, without local fields or spin–orbit coupling. The free electrons' damping isn't calculated, but taken as 0.1 eV. The transitions between bands are smeared by 0.1 eV, and their lifetimes, which would smooth peaks and dips, are left out.", "A reflectance is a flat surface's at normal incidence, and the colour is that of its mirror reflection in daylight. They and ε are means over polarisations. The film is free-standing and has that mean ε, and the sunlight is AM1.5G. The sphere is far smaller than the wavelength, and a value for a range is a mean over photon energy. The dip is the lowest clear local minimum from 390 to 750 nm, and its place is only rough.", "The lowest plasmon is taken as the first energy at which ε₁ rises through zero with an ε₂ under 2, or under 5 if that zero is sharp. The strongest peak of energy loss can lie far higher. Over 8 eV ε₁ often grazes zero, so the plasmon can be many eV wide, and another zero could have counted. Its energy hasn't been tested against measurement."], "values": {"unscreened_plasma_energy_of_free_electrons_eV": 6.42, "least_unscreened_plasma_energy_over_polarisations_eV": 4.73, "polarisation_of_plasmon_and_onset": "across c", "lowest_plasmon_eV": 12.71, "interband_onset_eV": null, "reflectance_percent": {"450 nm": 53, "550 nm": 54, "633 nm": 54, "650 nm": 54}, "permittivity_at_633_nm": {"ε1": -1.9, "ε2": 16}, "dip_in_reflectance": {"wavelength_nm": 440, "reflectance_percent": 53}, "interband_ε2": {"0.5 eV": 55, "0.75 eV": 23, "1 eV": 17, "1.25 eV": 18, "1.5 eV": 18, "2 eV": 16, "3 eV": 19, "5 eV": 5.1}, "plasmonic_quality_−ε1/ε2_at_633_nm": 0.12, "colour_CIELAB": {"L*": 79, "a*": -1, "b*": 1, "C*": 1}, "sunlight_absorbed_by_an_opaque_piece_percent": 34, "daylight_through_a_10_nm_film_percent": 26, "width_of_hyperbolic_range_eV": 0.0, "absorption_of_a_small_sphere_in_water_um2_per_um3": {"400 to 700 nm": 15, "700 to 1350 nm": 5.1}, "mean_interband_ε2_from_800_to_2500_nm": 22}, "structure": {"cell": {"a": 8.367, "c": 5.033}, "sites": [["Ni", "8f", 0.25, 0.25, 0.25], ["Zn", "8i", 0.3332, 0, 0], ["Zn", "8j", 0.2733, 0.5, 0], ["In", "2a", 0, 0, 0]], "relaxed_in": "r²SCAN", "starting_structure": "a calculated one from the Alexandria database"}, "ground_state": {"method": "r²SCAN", "program": "dft", "energy_above_hull_meV_per_atom": 63, "magnetic_order": "none"}, "notes_on_the_results": {"notes": ["The free electrons' plasma energy is 6.42 eV (7.1 across c and 4.7 along c). The plasmon is given for light polarised across c, where the crystal conducts best. With the transitions between bands, the lowest plasmon lies at 12.71 eV, where that polarisation's ε₁ rises through zero and ε₂, with the free electrons' part, is 0.99.", "Up to 8 eV, the mean ε₂ of the transitions between bands has a local peak of 19 at 3.0 eV. For light polarised across c, the ε₂ of the transitions between bands is already over 1 at 0.3 eV, the lowest energy that is looked at, so no onset is given. A clear window, in which it stays under 1 just above the plasmon, is looked for only where the plasmon lies under 5 eV.", "At 633 nm, by axis, ε is −6.4 + 17i across c and 7.1 + 15i along c. Depending on the polarisation, it reflects 60% across c and 44% along c, a contrast of 16 points.", "The absorption of a small sphere of it in water has no strong, clear peak between 0.5 and 5 eV, but rises to 88 μm² per μm³ by 5 eV. The sphere's plasmon needs ε₁ near −3.5 and a small ε₂.", "From 1.74 eV to 2.97 eV, ε₁ is negative for one polarisation and positive for another, and that is the widest of several such stretches. But to count as hyperbolic it has to be larger in size than ε₂ in both, and no such range is 0.05 eV wide. Within that stretch it comes nearest at 1.91 eV, where ε is −6.5 + 16i across c and 5.9 + 15i along c."]}, "run_times": {"this_property": ["r²SCAN single point with independent-particle optics (13 atoms, 360 k-points, 169 bands, k·p interpolation between the k-points): 95 s on 4 vCPUs (AMD EPYC)."]}}